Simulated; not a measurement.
{"formula": "La6IrPd5", "space_group": "Immm", "property": "electric field gradients and quadrupole couplings", "method": {"name": "r²SCAN", "program": "our DFT code", "known_error": "These runs use's own PAW data, which differ from the ground state's."}, "notes": ["The gradients are for atoms at rest. Vzz is the tensor's principal value of largest size. A coupling is the size of eQVzz/h, for the isotope's tabulated quadrupole moment Q (Stone, IAEA, INDC(NDS)-0833, 2021). A site's number counts its element's sites in the structure's order.", "Spin–orbit coupling is left out, which can move the gradients at and beside Ir. In our tests it moved some heavy elements' by next to nothing, and Bi's in Bi₂Se₃ by over half."], "caution": "Some of these results are doubtful; see the notes after them.", "values": {"sites": {"La1": {"Vzz_1e21_V_per_m2": 3.02, "asymmetry": 0.03, "isotope": "139La", "quadrupole_coupling_size_MHz": 15.1, "highest_NQR_line_MHz": 3.23}, "La2": {"Vzz_1e21_V_per_m2": -1.91, "asymmetry": 0.27, "isotope": "139La", "quadrupole_coupling_size_MHz": 9.53, "highest_NQR_line_MHz": 2.03}, "Ir": {"Vzz_1e21_V_per_m2": -1.64, "asymmetry": 0.01, "Vzz_axis": "along a", "isotope": "191Ir", "quadrupole_coupling_size_MHz": 32.4, "highest_NQR_line_MHz": 16.2}, "Pd1": {"Vzz_1e21_V_per_m2": 2.07, "asymmetry": 0.24, "isotope": "105Pd", "quadrupole_coupling_size_MHz": 33.1, "highest_NQR_line_MHz": 9.81}, "Pd2": {"Vzz_1e21_V_per_m2": -1.56, "asymmetry": 0.41, "isotope": "105Pd", "quadrupole_coupling_size_MHz": 24.9, "highest_NQR_line_MHz": 7.26}, "Pd3": {"Vzz_1e21_V_per_m2": -0.8, "asymmetry": 0.39, "isotope": "105Pd", "quadrupole_coupling_size_MHz": 12.8, "highest_NQR_line_MHz": 3.74}}}, "structure": {"cell": {"a": 5.139, "b": 7.312, "c": 15.56}, "sites": [["La", "4g", 0, 0.2388, 0], ["La", "8l", 0, 0.2557, 0.3388], ["Ir", "2b", 0, 0.5, 0.5], ["Pd", "2c", 0.5, 0.5, 0], ["Pd", "4i", 0, 0, 0.181], ["Pd", "4j", 0.5, 0, 0.3315]], "relaxed_in": "r²SCAN", "starting_structure": "a calculated one from the Alexandria database"}, "ground_state": {"method": "r²SCAN", "program": "our DFT code", "energy_above_hull_meV_per_atom": 73, "magnetic_order": "none"}, "notes_on_the_results": {"notes": ["At Ir, a coarser mesh of k-points changes the gradient by 13%.", "By Löwdin's projections in our DFT code, Ir's d orbitals hold 8.11 electrons, and dxy + dx²−y² − (dxz + dyz)/2 − dz² is 0.00, with z along the axis of Vzz. These counts move charge from anions to cations, so they compare only between sites with like neighbours, and to about 0.03 electron. A positive imbalance makes Vzz more positive, but uneven p orbitals, which aren't counted, often outweigh it.", "The gradient at Pd1, Pd2 and Pd3 is what is left of large parts that cancel. In our repeats of gradients over 0.3 × 10²¹ V/m² that passed our other checks, our DFT code's and VASP's sizes differed by over a quarter at 3 of 36 sites of Pd.", "The gradient at Ir is less sure than the known error says.", "At La1, La2, Pd1, Pd2 and Pd3, a coarser mesh of k-points may change the gradient by up to a quarter, or by 0.04 × 10²¹ V/m² where it is small."]}, "run_times": {"this_property": ["Our DFT code, r²SCAN single point with electric field gradients (12 atoms, 648 k-points): 2.2 min on 4 vCPUs (Intel Xeon).", "Our DFT code, r²SCAN single point with electric field gradients on a coarser k-mesh as a check (12 atoms, 320 k-points): 92 s on 4 vCPUs (Intel Xeon).", "Our DFT code, r²SCAN single point (12 atoms, 320 k-points): 30 s on 16 vCPUs (Intel Xeon).", "Together these used 23 vCPU-minutes."]}}